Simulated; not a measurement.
{"formula": "CsCaHfF7", "space_group": "Cmcm", "property": "relaxed structure and formation energy", "method": {"name": "r²SCAN", "program": "dft", "known_error": "On oxides and halides in our tests, it missed measured formation enthalpies by 0.07 eV per atom and volumes by 1% on average. Its competing phases and elements may have used any of our builds. Put on one zero, their energies agreed within 0.13 meV per atom in nine of ten, but about one magnetic run in fifty ended in another state."}, "notes": ["A learned potential took the relaxation's first steps, and DFT finished it. No distortion of lower symmetry was looked for, except any that an order of spins or orbitals brings, so the crystal may be unstable against one.", "The values with spin–orbit coupling rest on a further run, with no atom moved. All the others leave it out.", "The hull is built from a list of measured and predicted phases of these elements, in the same method. Most of those were relaxed by a learned potential and then loosely by DFT, which in a few left the potential's cell as it was.", "In our tests the cohesive energies of 22 transition metals missed by 0.4 eV per atom on average, and a compound carries its elements' errors in proportion.", "A label such as F1 counts that element's sites, in the structure's order.", "The formation energy is relative to bcc Cs, fcc Ca, hcp Hf and F₂ molecules.", "Our list of phases has no other structure of this formula, so none was compared.", "The gap of a halide in r²SCAN is typically 25 to 35% too narrow, by our tests."], "values": {"formation_energy_eV_per_atom": -3.99, "energy_above_hull_meV_per_atom": 0, "cohesive_energy_eV_per_atom": 5.52, "band_gap_eV": 7.55, "gap_is_direct": false, "least_direct_gap_eV": 7.62, "density_g_per_cm3": 4.78, "volume_Å3_per_atom": 16.82, "magnetic_order": "none", "formation_energy_with_spin_orbit_eV_per_atom": -3.988, "band_gap_with_spin_orbit_eV": 7.55, "least_direct_gap_with_spin_orbit_eV": 7.56, "dimensions_of_bonding": 3, "is_polar": false, "nearest_neighbours_Å": {"Hf–F": 2.02, "Ca–F": 2.26, "Cs–F": 3.05}, "neighbours": {"Cs": "10 F (4 at 3.05, 4 at 3.06 and 2 at 3.43 Å) [8 more F at 4.06 to 4.11 Å]", "Ca": "7 F at 2.26 to 2.37 Å [CaF₇ pentagonal bipyramid]", "Hf": "7 F at 2.02 to 2.10 Å [HfF₇ pentagonal bipyramid]", "F1": "1 Hf at 2.05 Å and 1 Ca at 2.30 Å", "F2": "1 Hf at 2.02 Å, 1 Ca at 2.29 Å and 1 Cs at 3.43 Å", "F3 and F4": "1 Hf at 2.08 to 2.10 Å, 1 Ca at 2.26 to 2.37 Å and 2 Cs at 3.05 to 3.06 Å"}, "shortest_distances_of_other_pairs_Å": {"Ca–Hf": 3.69}, "lowest_mixture_of_other_formulas": [{"formula": "Ca5Hf3F22", "space_group": "P2_12_12", "share_of_atoms": 0.5, "formation_energy_eV_per_atom": -4.193, "structure_is_by_analogy": true}, {"formula": "Cs2HfF6", "space_group": "P-3m1", "share_of_atoms": 0.45, "formation_energy_eV_per_atom": -3.718, "structure_is_from": "the Materials Project"}, {"formula": "CaF2", "space_group": "Fm-3m", "share_of_atoms": 0.05, "formation_energy_eV_per_atom": -4.245, "structure_is_from": "the Materials Project"}], "energy_above_that_mixture_meV_per_atom": -8}, "structure": {"cell": {"a": 6.869, "b": 11.378, "c": 8.607}, "sites": [["Cs", "4a", 0, 0, 0], ["Ca", "4c", 0, 0.3102, 0.25], ["Hf", "4c", 0, 0.692, 0.25], ["F", "4c", 0, 0.5121, 0.25], ["F", "8f", 0, 0.3016, 0.5155], ["F", "8g", 0.1752, 0.8429, 0.25], ["F", "8g", 0.2078, 0.1441, 0.25]], "relaxed_in": "r²SCAN", "before_relaxation": {"source": "a guess, made by putting other elements into another crystal's structure, and relaxing or resizing it with learned potentials", "space_group": "Cmcm", "cell": {"a": 6.853, "b": 11.391, "c": 8.609}, "sites": [["Cs", "4a", 0, 0, 0], ["Ca", "4c", 0, 0.3106, 0.25], ["Hf", "4c", 0, 0.6927, 0.25], ["F", "4c", 0, 0.5128, 0.25], ["F", "8f", 0, 0.3007, 0.5154], ["F", "8g", 0.1753, 0.8438, 0.25], ["F", "8g", 0.2073, 0.1452, 0.25]]}}, "notes_on_the_results": {"notes": ["Through its 7 F, Ca shares edges with 2 Hf, and corners with 3 Hf. Through its 7 F, Hf shares edges with 2 Ca, and corners with 3 Ca. That count leaves out Cs.", "The relaxed crystal is itself among the listed phases, one built by analogy with a form of RbCaHfF₇.", "No moments survive from a start with parallel spins.", "The band gap is indirect, from the zone-boundary point k = (0, 1, 0) to Γ. The least direct gap lies at the zone-boundary point k = (0, 1, 0). Here k is in the reciprocal axes of the conventional cell."]}, "run_times": {"relaxation_and_ground_state": ["The learned potential PET-MAD, first guess at the structure, which DFT may not use (20 atoms): 12 s on 4 vCPUs (AMD EPYC).", "r²SCAN single point, 2 runs (20 atoms): 12 s (3×3×3 k-mesh) and 23 s (36 k-points, spin-polarised) on 4 vCPUs (Intel Xeon).", "r²SCAN single point (20 atoms, 144 k-points): 14 s on 16 vCPUs (Intel Xeon).", "r²SCAN relaxation (20 atoms, 36 k-points, 5 steps): 12 s on 16 vCPUs (Intel Xeon).", "r²SCAN single point with band energies (20 atoms, 36 k-points, bands at 52 k-points): 19 s on 16 vCPUs (Intel Xeon).", "r²SCAN single point with band energies (20 atoms, 36 k-points, bands at 8 k-points): 19 s on 4 vCPUs (Intel Xeon).", "r²SCAN+SOC single point with band energies (20 atoms, 3×3×3 k-mesh, bands at 10 k-points): 13 s on 16 vCPUs (Intel Xeon).", "Together these used 20 vCPU-minutes."]}}